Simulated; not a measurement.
{"formula": "LiGdCu2P2", "space_group": "P-3m1", "property": "orbital make-up of the electronic states", "method": {"name": "r²SCAN, with Löwdin's projections of the states", "program": "our DFT code", "known_error": "In our tests on 61 crystals, our DFT code and VASP agreed within 0.05 eV on a centre and 1 point on a share nine times in ten, but another choice of orbitals often changes a share by 10 to 60% of itself, and typically moves a centre by 0.1 eV, or by 0.3 for an early metal's d and 0.7 for a metal's p."}, "notes": ["Our DFT code projects the states on free atoms' orbitals, made orthogonal by Löwdin's method, and our own script averages over energy, so counts and shares are approximate.", "A shell's centre is the mean energy of the middle 80% of its filled states, over all its element's atoms, and its marks are the means around their 10% and 90% points. Its count includes its share of the bonds, so a formally empty shell has one too.", "r²SCAN puts Gd's filled 4f states about 3 eV too high, and its empty ones too low.", "Energies are from the Fermi level, and states are counted down to −12 eV, or −17 for Gd 5d and P 3p. A shell may have gaps between its marks, so its centre is a mean and needn't be a level. Weight in a distant band can pull a mark far out, and the centre too.", "Densities of states are of both spins, and are converged to about 5%, except beside narrow peaks and in dips. Those at the Fermi level are averaged over about 0.1 eV, so beside a steep edge they take in its tail.", "The rest of the states lies in shells that aren't named, such as most elements' outer s, or in no orbital, as between the atoms. Most metals' empty p shells aren't projected on, so their neighbours' counts and shares take in part of that weight.", "The d shell of Gd is wide enough to take in part of the neighbours' states, so its weight in the filled states and at the Fermi level can be too high.", "These states are calculated without spin–orbit coupling, which would split Gd 4f.", "The remaining notes are on the crystal's structure and ground state.", "r²SCAN can choose the wrong magnetic order in a metal."], "caution": "The crystal's structure or ground state is in some doubt; see the notes after the results.", "values": {"filled_shells": {"Gd 5d": {"electrons_per_atom": 2.2, "centre_eV": null, "lower_mark_eV": null, "upper_mark_eV": -1.2}, "Gd 4f": {"electrons_per_atom": 7.1, "centre_eV": -5.5, "lower_mark_eV": -5.6, "upper_mark_eV": -5.3}, "Cu 3d": {"electrons_per_atom": 9.7, "centre_eV": -3.67, "lower_mark_eV": -4.9, "upper_mark_eV": -2.3}, "P 3p": {"electrons_per_atom": 4.2, "centre_eV": -3.94, "lower_mark_eV": -6.2, "upper_mark_eV": -1.3}}, "states_at_the_fermi_level_per_eV_per_atom": 0.047, "mean_states_per_eV_per_atom_in_ranges_from_the_fermi_level": {"−1.5 to 0 eV": 0.28, "−0.3 to 0 eV": 0.053, "0 to 0.3 eV": 0.05, "0 to 1.5 eV": 0.42}, "shares_at_the_fermi_level_percent": {"P 3p": 39, "Gd 5d": 32, "Cu 3d": 17, "Gd 4f": 2, "the rest": 9}, "states_at_the_fermi_level_per_eV_per_atom_of_its_element": {"Gd 5d": 0.091, "Gd 4f": 0.006, "Cu 3d": 0.024, "P 3p": 0.056}}, "structure": {"cell": {"a": 3.977, "c": 6.626}, "sites": [["Li", "1a", 0, 0, 0], ["Gd", "1b", 0, 0, 0.5], ["Cu", "2d", "1/3", "2/3", 0.1649], ["P", "2d", "1/3", "2/3", 0.7656]], "relaxed_in": "r²SCAN", "starting_structure": "a calculated one, made by putting other elements into a structure from the Materials Project or the Crystallography Open Database and relaxing it with the learned potential PET-OMat"}, "ground_state": {"method": "r²SCAN", "program": "our DFT code", "energy_above_hull_meV_per_atom": 0, "magnetic_order": "ferromagnetic", "kind_of_order_is_decided_in_this_method": false}, "notes_on_the_results": {"notes": ["Part of Gd 5d lies far down, among the s bands, which pull its lower mark down to −9.8 eV, and can pull its centre too, which comes out at −3.72 eV, so neither is given as a value.", "Within 1.5 eV of the Fermi level the density of states, per eV and atom and averaged over about 0.1 eV, is highest (3.22) at the upper end of that range. Within 1.5 eV of the Fermi level it is lowest (0.041) at +0.05 eV.", "The remaining notes are on the crystal's structure and ground state.", "The magnetic order is undecided, since the lowest states are too close to rank with confidence."]}, "run_times": {"this_property": ["Our DFT code, r²SCAN single point with density of states (6 atoms, 600 k-points, 3,610-point k-mesh for the density of states, spin-polarised): 43 s on 16 vCPUs (Intel Xeon)."]}}